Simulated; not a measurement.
{"formula": "Ca2EuCu2O4Cl2", "space_group": "I4/mmm", "property": "band gap", "method": {"name": "HSE06, without phonons or spin–orbit coupling", "program": "dft", "known_error": "In our tests HSE06 left no gap in two magnets that are measured to have one of about 1 eV or more."}, "notes": ["The calculation keeps the crystal's symmetry, so it could miss a gap that needs orbitals or charges to order, or atoms to pair.", "The remaining notes are on the crystal's structure and ground state.", "Without a U, r²SCAN can turn an insulating oxide or halide with moments into a metal.", "r²SCAN can choose the wrong magnetic order in a metal."], "caution": "The crystal's structure or ground state is in some doubt; see the notes after the results.", "values": {"band_gap_eV": 0.0}, "structure": {"cell": {"a": 3.899, "c": 21.338}, "sites": [["Ca", "4e", 0, 0, 0.1492], ["Eu", "2a", 0, 0, 0], ["Cu", "4e", 0, 0, 0.4271], ["O", "8g", 0, 0.5, 0.0758], ["Cl", "4e", 0, 0, 0.2972]], "relaxed_in": "r²SCAN", "starting_structure": "a calculated one from the Open Quantum Materials Database"}, "ground_state": {"method": "r²SCAN", "program": "dft", "energy_above_hull_meV_per_atom": 28, "band_gap_eV": 0.0, "magnetic_order": "antiferromagnetic"}, "notes_on_the_results": {"notes": ["The remaining notes are on the crystal's structure and ground state.", "r²SCAN puts Eu's filled 4f levels too high, which narrows the gap of a compound of divalent Eu or closes it, and its volume can be 5% too small. It also binds trivalent Eu too weakly, by about 0.6 eV for each Eu atom beyond its usual error, in our test against measurement. r²SCAN binds monovalent Cu in oxides too weakly against divalent Cu and the metal, by about 0.1 eV for each Cu atom in our test against measurement. So it makes Cu₂O unstable against CuO and Cu, though the real one is stable. r²SCAN binds monovalent Cu in halides too weakly against divalent Cu and the metal, by 0.3 to 0.5 eV for each Cu atom in our tests against measurement. So it makes the real CuCl, CuBr and CuI unstable, and halides with less Cu too stable.", "Its Eu has a moment of about 6 μB, which marks it as trivalent, or nearly so. The real trivalent ion has no moment in its ground state, since its orbital moment, which is left out here, cancels its spin. r²SCAN also puts its one empty majority-spin 4f level at or just above the Fermi level, which closes any real gap or makes it far too narrow."]}, "run_times": {"this_property": ["HSE06 single point with band energies (22 atoms, 60 k-points, bands at 7 k-points, spin-polarised): 70 min on 16 vCPUs (Intel Xeon).", "HSE06 single point with band energies (22 atoms, 60 k-points, bands at 7 k-points, spin-polarised): 27 min on 32 vCPUs (Intel Xeon).", "PBEsol+U single point, 2 runs (22 atoms, 15 k-points, spin-polarised): 57 to 60 s each on 4 vCPUs (Intel Xeon).", "PBEsol+U search for the lowest filling of the orbitals (22 atoms, 15 k-points, spin-polarised, light settings): 2.3 min on 4 vCPUs (Intel Xeon).", "Together these used 34 vCPU-hours."]}}